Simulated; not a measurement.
{"formula": "Sb8Te3", "space_group": "R-3m", "property": "surface energy and work function", "of": {"face": "(0 1 -1 5)", "termination": "Sb, with Te at 0.34 Å beneath it as cut"}, "method": {"name": "r²SCAN+rVV10 on a slab", "program": "dft", "known_error": "In our r²SCAN tests, work functions were 0.2 eV too low on average and up to 0.7 (37 faces of 16 crystals), and five elements' mean surface energies within 21% of measurement; compounds' are untested."}, "notes": ["The surface stress is rough: in our test on one face of a metal, it went from 0.8 to 1.9 N/m with the mesh and the thickness.", "Layers, chains or molecules can stay where the learned potential left them, with forces under the limit, so the outer atoms' moves are unsure.", "The cut parts a slightly buckled plane of atoms, and a face that ends in the whole plane can have very different values.", "The cut breaks 4.1 Sb–Te (3.01 to 3.17 Å) and 3.1 Sb–Sb (2.91 to 2.92 Å) bonds per nm², besides 4.1 Sb–Te (3.56 Å) and 2.1 Sb–Sb (3.40 Å) contacts, for the two new faces together.", "The slab is bare and stoichiometric. A learned potential (PET-OMat) chose its cut and starting positions, from which r²SCAN+rVV10 relaxed it, with its middle held. A reconstruction may have been missed, and no other thickness was tried.", "The values leave out spin–orbit coupling."], "structure": {"cell": {"a": 4.313, "c": 64.72}, "sites": [["Sb", "6c", 0, 0, 0.0958], ["Sb", "6c", 0, 0, 0.1784], ["Sb", "6c", 0, 0, 0.3636], ["Sb", "6c", 0, 0, 0.4526], ["Te", "3a", 0, 0, 0], ["Te", "6c", 0, 0, 0.277]], "relaxed_in": "r²SCAN+rVV10", "starting_structure": "a calculated one from the Materials Project", "slab": {"atoms": 33, "thickness_A": 10.8, "surface_cell": {"a": 4.31, "b": 22.56, "gamma": 84.5}}}, "values": {"surface_energy_J_per_m2": 0.46, "work_function_eV": 4.2, "tensile_surface_stress_averaged_over_directions_N_per_m": 0.4, "outer_atoms_move_out_from_slab_middle_A": {"Sb": -0.3}}, "ground_state": {"method": "r²SCAN+rVV10", "program": "dft", "energy_above_hull_meV_per_atom": 4, "magnetic_order": "none"}, "notes_on_the_results": {"notes": ["The remaining notes are on the crystal's structure and ground state.", "Spin–orbit coupling takes the ground state's density of states at the Fermi level from 0.06 to 0.03 per eV per atom."]}, "run_times": {"this_property": ["The learned potential PET-OMat, first guess at the structure, which DFT may not use (11 atoms): 6 s on 4 vCPUs (AMD EPYC).", "The learned potential PET-OMat, screening and relaxations of candidate slabs, 3 runs (at most 128 atoms): from 70 s (1 face) to 4.3 min (15 faces) on 16 vCPUs, summing to 7.5 min.", "r²SCAN+rVV10 relaxation in a fixed cell, 4 runs (cell with vacuum): from 14 s (11 atoms, 81 k-points, 5 steps) to 2.3 min (33 atoms, 18 k-points, 7 steps) on 16 vCPUs (AMD EPYC), summing to 6.3 min.", "r²SCAN+rVV10 single point, 5 runs: from 10 s (11 atoms, 169 k-points, cell with vacuum) to 65 s (33 atoms, 39 k-points, cell with vacuum) on 16 vCPUs (AMD EPYC), summing to 3.8 min.", "r²SCAN+rVV10 single point (11 atoms, 741 k-points): 4.9 min on 4 vCPUs (Intel Xeon Platinum 8175M).", "r²SCAN+rVV10 single point (11 atoms, 676 k-points): 79 s on 4 vCPUs (AMD EPYC).", "Together these used 5.1 vCPU-hours.", "These runs were for 4 cuts of its faces together."]}}